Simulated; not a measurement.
{"film": "borophosphosilicate glass with three B and two P to 14 Si", "gas": "H₂S", "bond": "B–O", "reaction": "B–O + H₂S → B–SH + H–O", "method": "Plane-wave PAW DFT in VASP 6.6.1, at Γ, in fixed periodic cells with one molecule and no spin. The learned potential PET-MAD, with D3(BJ), proposed paths from each bond's roomiest sides, chose the bonds that DFT repeats, and chose the optimiser's steps. r²SCAN+rVV10 converged every minimum and saddle on its own forces at 400 eV, and relaxed down both sides of each saddle. Vibrations, and the energies that an outcome or a doubt quotes, are also at those settings. The other energies are single points at those structures, at 600 eV and with harder PAW datasets for most non-metals, in r²SCAN+rVV10, r²SCAN, rev-vdW-DF2 and PBE0-D3(BJ), of which the last three may prefer other structures. The top and the products were also tried as a triplet and with opposed spins, in r²SCAN+rVV10.", "cells": "The film is modelled by 5 periodic cells, with no surface, which were chosen from 12 for a low energy and a wide gap. Each was built from chosen groups, with no dangling bond, by Wooten, Winer and Weaire's bond switching on our own rough springs, at a chosen 2.18 g/cm³, so its chemistry is assumed, and a deposited film has more defects. The learned potential PET-MAD-S 1.6 then relaxed each, with or without a brief anneal, and kept whichever of 40 or more local disturbances lowered it, and r²SCAN+rVV10 relaxed it to zero stress. This record uses 3 of them, with their atoms relaxed again in VASP.", "atoms_in_a_cell": {"Si": 28, "B": 6, "P": 4, "O": 75}, "check_against_measurements": "These reactions missed our check against the literature, which is thin, and covers only H₂O and H₂ at Si–O, Ge–O, Si–Si and Si–N. With zero-point energies, r²SCAN+rVV10's lowest energies of reaction were 0.5 to 1.6 eV under four measured enthalpies, in silica, a sodium silicate and amorphous silicon, with one sign right. That mean error of 1.1 eV, or 530% of their size, misses both our first mark of 35% and the looser 0.3 eV that replaced it. Looking afterwards, we found each measured value between our lowest and typical ones, so these quickly made cells' most strained bonds are probably weaker than those that such measurements see. Only two of three measured orders were right, as H₂ came out harder to free from silicon than from its nitride. Two barriers met their mark of 25% on average, which says little: H₂'s release from silicon was 36% too high, and SiO₂'s typical barrier for H₂O matched a value that a model only extrapolates from the growth of cracks.", "known_errors": "In 14 such reactions of small molecules, all four functionals put the top too low against CCSD(T), by 0.16 to 0.23 eV on average (12 to 18%). So their agreement doesn't bound the error, and a rate may be 10³ to 10⁴ times too high at 25 °C, though tunnelling would raise the true one. Their energies of reaction were 0.03 to 0.05 eV off (4 to 8%). At 26 bonds in films, none of them a sulphide or selenide, our second DFT code agreed in r²SCAN+rVV10 to about 0.01 eV (1 to 2%). So did a 2×2×2 mesh, but for In₂O₃ and silicon's Si–Si, where it was 0.05 to 0.08 eV higher (3 to 13%). The search can miss the molecule's lowest pose near a bond, which leaves a barrier too low. The rest is by the learned potential. In a cell twice as wide, tops moved by 0.05 eV on average (3%) and products by 0.08 eV (13%), mostly down. The choice of random bonds leaves a typical value unsure by about 0.2 eV (11% of a top, and 27% of an energy of reaction), and a lowest value depends on these cells' few most strained bonds. In eight cases of silicon's compounds with no metal, a search with twice the effort moved no lowest or median top or energy of reaction by over 0.07 eV (7% of their mean size).", "definitions": "The molecule H–Y splits across one of the film's bonds M–X, to give M–Y and X–H. Here M is B, X is O, and Y is the molecule's S. Energies over the free gas include the strain of making room in a cell of fixed volume, which a surface would spare, and which can outweigh the bonds' own energies in a dense film or for a large molecule. The molecule reacts alone, inside the film. A second molecule, a surface, a charge or a radical can lower the barrier greatly. Other reactions, as where H goes to an atom that isn't bonded to M, weren't searched, and may be easier or end lower. These products too may lie lower once they have moved further apart. The top is the path's highest saddle, and the barrier counts from the lowest minimum found before it, which is usually the intact molecule near the bond or bound to M. Its way through the film to that minimum isn't included, and may be the slower step. The potential also proposed other forms of the molecule and of the products near the path's two ends, and the ways between those and the path weren't followed. The energy of reaction is that of the products' lowest form found. Where the film relaxed lower once the gas was taken away, energies count from that. Rates are for one bond, by harmonic transition-state theory, with no tunnelling or back reaction. Only the molecule, M, X and X's own H vibrate, none more softly than 60 cm⁻¹. A prefactor goes with the barrier as given, and so holds the zero-point term. The rate at 1 bar is the rate once there times the chance that a molecule is there, in equilibrium with an ideal gas, and free energies have each gas at 1 bar. The film needn't last at these temperatures.", "search": "The cells have 54 such bonds. The potential searched 24 at random, and 24 more whose tops or products were their cell's lowest in a quicker look at the rest. At the random ones it found a saddle at 24. Those counts aren't DFT's.", "summary_eV": {"the lowest top over the free gas": {"r²SCAN+rVV10": 1.0, "r²SCAN": 1.32, "rev-vdW-DF2": 0.99, "PBE0-D3(BJ)": 1.0, "note": "M and X stay bonded. The path's stretches weren't all joined by saddles' own descents, so it may have a further hump."}, "the barrier at the bond with the lowest top": {"r²SCAN+rVV10": 1.5, "r²SCAN": 1.5, "rev-vdW-DF2": 1.45, "PBE0-D3(BJ)": 1.51, "note": "M and X stay bonded. The path's stretches weren't all joined by saddles' own descents, so it may have a further hump."}, "the lowest energy of reaction": {"r²SCAN+rVV10": -0.11, "r²SCAN": 0.22, "rev-vdW-DF2": -0.03, "PBE0-D3(BJ)": -0.13}, "a typical top over the free gas": {"r²SCAN+rVV10": 1.81, "r²SCAN": 2.16, "rev-vdW-DF2": 1.83, "PBE0-D3(BJ)": 1.86, "note": "It's over 3 bonds. M and X stay bonded at 1 of them."}, "a typical barrier": {"r²SCAN+rVV10": 1.89, "r²SCAN": 1.91, "rev-vdW-DF2": 1.81, "PBE0-D3(BJ)": 1.94, "note": "It's over 3 bonds. M and X stay bonded at 1 of them."}, "a typical energy of reaction": {"r²SCAN+rVV10": 0.87, "r²SCAN": 1.21, "rev-vdW-DF2": 0.94, "PBE0-D3(BJ)": 0.85, "note": "It's over 3 bonds. M and X stay bonded at 1 of them."}}, "methods_agree_on": {"the sign of the lowest energy of reaction": false, "the sign of a typical energy of reaction": true, "the order of the bonds' tops": false, "the order of their energies of reaction": true}, "bonds": [{"cell": 1, "atoms_M_and_X": [29, 50], "chosen_for": "being typical", "outcome": "The path has one saddle. The barrier counts from another minimum of the molecule's, which lies 0.40 eV under the path's start. The products' lowest form is 0.13 eV under the path's own end.", "over_the_free_gas_and_the_bare_film_eV": {"before the top": {"r²SCAN+rVV10": -0.15, "r²SCAN": 0.19, "rev-vdW-DF2": -0.07, "PBE0-D3(BJ)": -0.14}, "top": {"r²SCAN+rVV10": 1.78, "r²SCAN": 2.13, "rev-vdW-DF2": 1.77, "PBE0-D3(BJ)": 1.85}, "products": {"r²SCAN+rVV10": 0.83, "r²SCAN": 1.18, "rev-vdW-DF2": 0.9, "PBE0-D3(BJ)": 0.86}}, "barrier_eV": {"r²SCAN+rVV10": 1.93, "r²SCAN": 1.94, "rev-vdW-DF2": 1.84, "PBE0-D3(BJ)": 1.99}, "r²SCAN+rVV10": {"zero-point_energies_to_add_eV": {"before the top": 0.08, "top": 0.01, "products": 0.16}, "top's_imaginary_wavenumber_with_the_rest_of_the_film_held_per_cm": 824, "bare_film": {"M's_neighbours_Å": "O 1.35, O 1.36, O 1.38", "X's_neighbours_Å": "B 1.38, P 1.57", "angles_at_X_from_M_degrees": [142], "distances_Å": {"M–X": 1.38}, "Bader_charges": {"M": 2.43, "X": -1.59}, "gap_at_Γ_eV": {"r²SCAN+rVV10": 5.78, "PBE0-D3(BJ)": 7.81}}, "before the top": {"distances_Å": {"M–X": 1.38, "M–Y": 4.41, "Y–H": 1.34, "X–H": 5.05}, "Bader_charges": {"M": 2.43, "X": -1.59, "Y": 0.09, "H": -0.03}, "Y's_neighbours_Å": "H 1.34, H 1.34", "gap_at_Γ_eV": {"r²SCAN+rVV10": 4.68, "PBE0-D3(BJ)": 6.42}}, "top": {"distances_Å": {"M–X": 1.67, "M–Y": 2.06, "Y–H": 1.66, "X–H": 1.18}, "Bader_charges": {"M": 2.28, "X": -1.47, "Y": -0.42, "H": 0.5}, "gap_at_Γ_eV": {"r²SCAN+rVV10": 5.61, "PBE0-D3(BJ)": 7.4}}, "products": {"distances_Å": {"M–X": 2.6, "M–Y": 1.82, "Y–H": 3.44, "X–H": 0.98}, "Bader_charges": {"M": 2.24, "X": -1.44, "Y": -0.58, "H": 0.68}, "Y's_neighbours_Å": "H 1.34, B 1.82", "gap_at_Γ_eV": {"r²SCAN+rVV10": 5.15, "PBE0-D3(BJ)": 6.87}}, "atoms_about_M_at_the_top_Å": "B(M) 0.00 0.00 0.00; O 1.36 0.12 -0.21; O -0.56 -0.98 0.80; O(X) -0.56 1.52 0.41; H(H) -1.06 1.36 -0.65; S(Y) -1.11 0.09 -1.73; H -2.20 -0.46 -1.18; Si -0.87 -2.52 0.42; Si 2.89 0.35 0.25; P -1.51 2.32 1.42; O 0.86 1.96 -2.50; O -1.38 1.61 2.80; O -2.93 1.85 0.94; B 1.20 0.97 -3.38; Si 0.39 3.43 -2.05; O -1.19 3.50 -1.85; O -1.24 3.75 1.43", "rates": {"25 °C": {"log10_prefactor_per_s": 13.1, "log10_rate_once_there_per_s": -19.4, "log10_rate_at_1_bar_per_s": -25.7, "its_range_over_the_methods": [-31.6, -25.6], "free_energy_of_reaction_eV": 1.48}, "400 °C": {"log10_prefactor_per_s": 12.4, "log10_rate_once_there_per_s": -2.1, "log10_rate_at_1_bar_per_s": -8.9, "its_range_over_the_methods": [-11.6, -8.9], "free_energy_of_reaction_eV": 2.11}, "900 °C": {"log10_prefactor_per_s": 12.1, "log10_rate_once_there_per_s": 3.9, "log10_rate_at_1_bar_per_s": -3.0, "its_range_over_the_methods": [-4.5, -3.0], "free_energy_of_reaction_eV": 2.92}}}}, {"cell": 1, "atoms_M_and_X": [29, 99], "chosen_for": "being typical", "outcome": "The path has one saddle.", "over_the_free_gas_and_the_bare_film_eV": {"before the top": {"r²SCAN+rVV10": -0.16, "r²SCAN": 0.18, "rev-vdW-DF2": -0.07, "PBE0-D3(BJ)": -0.14}, "top": {"r²SCAN+rVV10": 1.83, "r²SCAN": 2.18, "rev-vdW-DF2": 1.78, "PBE0-D3(BJ)": 1.9}, "products": {"r²SCAN+rVV10": 0.86, "r²SCAN": 1.2, "rev-vdW-DF2": 0.88, "PBE0-D3(BJ)": 0.84}}, "barrier_eV": {"r²SCAN+rVV10": 1.99, "r²SCAN": 2.01, "rev-vdW-DF2": 1.86, "PBE0-D3(BJ)": 2.04}, "r²SCAN+rVV10": {"zero-point_energies_to_add_eV": {"before the top": 0.09, "top": 0.01, "products": 0.15}, "top's_imaginary_wavenumber_with_the_rest_of_the_film_held_per_cm": 915, "bare_film": {"M's_neighbours_Å": "O 1.35, O 1.36, O 1.38", "X's_neighbours_Å": "B 1.35, Si 1.62", "angles_at_X_from_M_degrees": [142], "distances_Å": {"M–X": 1.35}, "Bader_charges": {"M": 2.43, "X": -1.62}, "gap_at_Γ_eV": {"r²SCAN+rVV10": 5.78, "PBE0-D3(BJ)": 7.81}}, "before the top": {"distances_Å": {"M–X": 1.35, "M–Y": 4.31, "Y–H": 1.34, "X–H": 4.65}, "Bader_charges": {"M": 2.43, "X": -1.62, "Y": 0.13, "H": -0.06}, "Y's_neighbours_Å": "H 1.34, H 1.34", "gap_at_Γ_eV": {"r²SCAN+rVV10": 4.75, "PBE0-D3(BJ)": 6.48}}, "top": {"distances_Å": {"M–X": 1.6, "M–Y": 2.08, "Y–H": 1.67, "X–H": 1.19}, "Bader_charges": {"M": 2.27, "X": -1.49, "Y": -0.39, "H": 0.49}, "gap_at_Γ_eV": {"r²SCAN+rVV10": 5.46, "PBE0-D3(BJ)": 7.22}}, "products": {"distances_Å": {"M–X": 2.74, "M–Y": 1.8, "Y–H": 3.87, "X–H": 0.97}, "Bader_charges": {"M": 2.23, "X": -1.47, "Y": -0.55, "H": 0.66}, "Y's_neighbours_Å": "H 1.34, B 1.80", "gap_at_Γ_eV": {"r²SCAN+rVV10": 4.98, "PBE0-D3(BJ)": 6.73}}, "atoms_about_M_at_the_top_Å": "B(M) 0.00 0.00 0.00; O 1.35 -0.26 -0.19; O -0.30 1.21 0.66; O(X) -0.87 -1.17 0.67; H(H) -1.63 -0.80 -0.16; S(Y) -1.29 -0.09 -1.63; H -0.86 -1.28 -2.07; P -1.40 2.03 1.41; Si 2.88 0.03 0.29; Si -0.90 -2.82 0.44; O 0.90 1.73 -2.46; O -2.78 1.52 0.83; O 0.43 -3.36 -0.26; O -2.08 -3.03 -0.69; O -1.19 -3.47 1.85", "rates": {"25 °C": {"log10_prefactor_per_s": 13.3, "log10_rate_once_there_per_s": -20.2, "log10_rate_at_1_bar_per_s": -26.6, "its_range_over_the_methods": [-32.6, -25.9], "free_energy_of_reaction_eV": 1.49}, "400 °C": {"log10_prefactor_per_s": 12.6, "log10_rate_once_there_per_s": -2.3, "log10_rate_at_1_bar_per_s": -9.4, "its_range_over_the_methods": [-12.0, -9.0], "free_energy_of_reaction_eV": 2.11}, "900 °C": {"log10_prefactor_per_s": 12.3, "log10_rate_once_there_per_s": 3.8, "log10_rate_at_1_bar_per_s": -3.2, "its_range_over_the_methods": [-4.8, -3.1], "free_energy_of_reaction_eV": 2.89}}}}, {"cell": 1, "atoms_M_and_X": [31, 52], "chosen_for": "low products", "outcome": "The path has one saddle. The barrier counts from another minimum of the molecule's, which lies 0.26 eV under the path's start. The products' lowest form is 0.18 eV under the path's own end.", "over_the_free_gas_and_the_bare_film_eV": {"before the top": {"r²SCAN+rVV10": -0.34, "r²SCAN": 0.0, "rev-vdW-DF2": -0.27, "PBE0-D3(BJ)": -0.33}, "top": {"r²SCAN+rVV10": 1.43, "r²SCAN": 1.79, "rev-vdW-DF2": 1.4, "PBE0-D3(BJ)": 1.5}, "products": {"r²SCAN+rVV10": -0.11, "r²SCAN": 0.22, "rev-vdW-DF2": -0.03, "PBE0-D3(BJ)": -0.13}}, "barrier_eV": {"r²SCAN+rVV10": 1.77, "r²SCAN": 1.79, "rev-vdW-DF2": 1.67, "PBE0-D3(BJ)": 1.84}, "r²SCAN+rVV10": {"zero-point_energies_to_add_eV": {"before the top": 0.07, "top": 0.0, "products": 0.15}, "top's_imaginary_wavenumber_with_the_rest_of_the_film_held_per_cm": 1080, "bare_film": {"M's_neighbours_Å": "O 1.36, O 1.37, O 1.38", "X's_neighbours_Å": "B 1.36, Si 1.61", "angles_at_X_from_M_degrees": [149], "distances_Å": {"M–X": 1.36}, "Bader_charges": {"M": 2.44, "X": -1.63}, "gap_at_Γ_eV": {"r²SCAN+rVV10": 5.78, "PBE0-D3(BJ)": 7.81}}, "before the top": {"distances_Å": {"M–X": 1.36, "M–Y": 5.06, "Y–H": 1.34, "X–H": 5.94}, "Bader_charges": {"M": 2.44, "X": -1.63, "Y": 0.07, "H": 0.02}, "Y's_neighbours_Å": "H 1.34, H 1.34", "gap_at_Γ_eV": {"r²SCAN+rVV10": 4.23, "PBE0-D3(BJ)": 5.95}}, "top": {"distances_Å": {"M–X": 1.57, "M–Y": 2.08, "Y–H": 1.62, "X–H": 1.25}, "Bader_charges": {"M": 2.31, "X": -1.52, "Y": -0.36, "H": 0.45}, "gap_at_Γ_eV": {"r²SCAN+rVV10": 5.69, "PBE0-D3(BJ)": 7.49}}, "products": {"distances_Å": {"M–X": 3.29, "M–Y": 1.8, "Y–H": 4.35, "X–H": 0.98}, "Bader_charges": {"M": 2.21, "X": -1.48, "Y": -0.54, "H": 0.66}, "Y's_neighbours_Å": "H 1.34, B 1.80", "other_bonds_changed": {"made": {"B–O": 1}}, "gap_at_Γ_eV": {"r²SCAN+rVV10": 5.48, "PBE0-D3(BJ)": 7.19}}, "atoms_about_M_at_the_top_Å": "B(M) 0.00 0.00 0.00; O -0.64 0.19 -1.22; O 1.38 -0.28 0.05; O(X) -0.40 1.09 1.06; H(H) -1.03 0.10 1.49; S(Y) -0.97 -1.47 1.11; H -2.13 -1.56 0.46; Si -2.21 -0.01 -1.58; P 2.31 -1.52 -0.15; Si -0.72 2.68 1.40; O -3.09 0.65 -0.41; O 1.98 2.51 0.03; O -0.29 3.64 0.12; O 0.47 -0.67 3.56; O -2.28 2.84 1.66; B -0.84 -0.47 3.91; O 0.07 3.21 2.68; O -1.26 0.84 4.05", "rates": {"25 °C": {"log10_prefactor_per_s": 13.2, "log10_rate_once_there_per_s": -16.6, "log10_rate_at_1_bar_per_s": -19.6, "its_range_over_the_methods": [-25.7, -19.1], "free_energy_of_reaction_eV": 0.5}, "400 °C": {"log10_prefactor_per_s": 12.4, "log10_rate_once_there_per_s": -0.8, "log10_rate_at_1_bar_per_s": -6.2, "its_range_over_the_methods": [-8.8, -5.9], "free_energy_of_reaction_eV": 1.11}, "900 °C": {"log10_prefactor_per_s": 12.2, "log10_rate_once_there_per_s": 4.6, "log10_rate_at_1_bar_per_s": -1.3, "its_range_over_the_methods": [-2.9, -1.2], "free_energy_of_reaction_eV": 1.86}}}}, {"cell": 1, "atoms_M_and_X": [34, 67], "chosen_for": "a low top", "outcome": "The path has one saddle.", "over_the_free_gas_and_the_bare_film_eV": {"before the top": {"r²SCAN+rVV10": -0.16, "r²SCAN": 0.18, "rev-vdW-DF2": -0.08, "PBE0-D3(BJ)": -0.14}, "top": {"r²SCAN+rVV10": 1.04, "r²SCAN": 1.37, "rev-vdW-DF2": 1.02, "PBE0-D3(BJ)": 1.05}, "products": {"r²SCAN+rVV10": 0.35, "r²SCAN": 0.69, "rev-vdW-DF2": 0.46, "PBE0-D3(BJ)": 0.35}}, "barrier_eV": {"r²SCAN+rVV10": 1.19, "r²SCAN": 1.2, "rev-vdW-DF2": 1.1, "PBE0-D3(BJ)": 1.19}, "r²SCAN+rVV10": {"zero-point_energies_to_add_eV": {"before the top": 0.08, "top": -0.01, "products": 0.14}, "top's_imaginary_wavenumber_with_the_rest_of_the_film_held_per_cm": 1023, "bare_film": {"M's_neighbours_Å": "O 1.36, O 1.36, O 1.37", "X's_neighbours_Å": "B 1.37, Si 1.63", "angles_at_X_from_M_degrees": [127], "distances_Å": {"M–X": 1.37}, "Bader_charges": {"M": 2.43, "X": -1.62}, "gap_at_Γ_eV": {"r²SCAN+rVV10": 5.78, "PBE0-D3(BJ)": 7.81}}, "before the top": {"distances_Å": {"M–X": 1.38, "M–Y": 2.96, "Y–H": 1.34, "X–H": 2.98}, "Bader_charges": {"M": 2.43, "X": -1.63, "Y": 0.14, "H": -0.03}, "Y's_neighbours_Å": "H 1.34, H 1.34", "gap_at_Γ_eV": {"r²SCAN+rVV10": 4.75, "PBE0-D3(BJ)": 6.48}}, "top": {"distances_Å": {"M–X": 1.57, "M–Y": 2.1, "Y–H": 1.62, "X–H": 1.23}, "Bader_charges": {"M": 2.3, "X": -1.52, "Y": -0.38, "H": 0.46}, "gap_at_Γ_eV": {"r²SCAN+rVV10": 5.33, "PBE0-D3(BJ)": 7.14}}, "products": {"distances_Å": {"M–X": 2.41, "M–Y": 1.82, "Y–H": 3.4, "X–H": 0.97}, "Bader_charges": {"M": 2.24, "X": -1.48, "Y": -0.59, "H": 0.67}, "Y's_neighbours_Å": "H 1.34, B 1.82", "gap_at_Γ_eV": {"r²SCAN+rVV10": 4.79, "PBE0-D3(BJ)": 6.49}}, "atoms_about_M_at_the_top_Å": "B(M) 0.00 0.00 0.00; O -0.30 1.07 0.82; O 1.09 0.13 -0.86; O(X) -1.30 -0.55 -0.70; H(H) -1.03 -1.53 0.00; S(Y) 0.15 -1.80 1.07; H -0.59 -1.37 2.11; Si 0.43 2.40 1.38; Si 2.15 -0.80 -1.62; Si -2.82 0.10 -0.67; O -3.05 0.76 0.76; O -2.91 1.12 -1.91; O -0.69 -2.28 -2.99; O -3.83 -1.16 -0.83; O 1.32 -4.08 2.51", "rates": {"25 °C": {"log10_prefactor_per_s": 13.8, "log10_rate_once_there_per_s": -6.4, "log10_rate_at_1_bar_per_s": -12.7, "its_range_over_the_methods": [-18.4, -12.5], "free_energy_of_reaction_eV": 0.96}, "400 °C": {"log10_prefactor_per_s": 12.9, "log10_rate_once_there_per_s": 4.0, "log10_rate_at_1_bar_per_s": -3.0, "its_range_over_the_methods": [-5.5, -2.9], "free_energy_of_reaction_eV": 1.56}, "900 °C": {"log10_prefactor_per_s": 12.7, "log10_rate_once_there_per_s": 7.5, "log10_rate_at_1_bar_per_s": 0.6, "its_range_over_the_methods": [-0.9, 0.6], "free_energy_of_reaction_eV": 2.32}}}}, {"cell": 2, "atoms_M_and_X": [32, 58], "chosen_for": "being typical", "outcome": "The path has one saddle. M and X stay bonded in the products.", "over_the_free_gas_and_the_bare_film_eV": {"before the top": {"r²SCAN+rVV10": 0.05, "r²SCAN": 0.4, "rev-vdW-DF2": 0.2, "PBE0-D3(BJ)": 0.05}, "top": {"r²SCAN+rVV10": 1.82, "r²SCAN": 2.17, "rev-vdW-DF2": 1.93, "PBE0-D3(BJ)": 1.84}, "products": {"r²SCAN+rVV10": 0.9, "r²SCAN": 1.25, "rev-vdW-DF2": 1.05, "PBE0-D3(BJ)": 0.85}}, "barrier_eV": {"r²SCAN+rVV10": 1.77, "r²SCAN": 1.77, "rev-vdW-DF2": 1.73, "PBE0-D3(BJ)": 1.79}, "r²SCAN+rVV10": {"zero-point_energies_to_add_eV": {"before the top": 0.1, "top": 0.0, "products": 0.14}, "top's_imaginary_wavenumber_with_the_rest_of_the_film_held_per_cm": 1141, "bare_film": {"M's_neighbours_Å": "O 1.36, O 1.36, O 1.37", "X's_neighbours_Å": "B 1.36, Si 1.61", "angles_at_X_from_M_degrees": [137], "distances_Å": {"M–X": 1.36}, "Bader_charges": {"M": 2.44, "X": -1.62}, "gap_at_Γ_eV": {"r²SCAN+rVV10": 5.71, "PBE0-D3(BJ)": 7.73}}, "before the top": {"distances_Å": {"M–X": 1.35, "M–Y": 3.79, "Y–H": 1.34, "X–H": 4.55}, "Bader_charges": {"M": 2.44, "X": -1.62, "Y": 0.05, "H": 0.0}, "Y's_neighbours_Å": "H 1.34, H 1.34", "gap_at_Γ_eV": {"r²SCAN+rVV10": 5.11, "PBE0-D3(BJ)": 6.86}}, "top": {"distances_Å": {"M–X": 1.51, "M–Y": 2.25, "Y–H": 1.7, "X–H": 1.21}, "Bader_charges": {"M": 2.33, "X": -1.54, "Y": -0.4, "H": 0.52}, "gap_at_Γ_eV": {"r²SCAN+rVV10": 5.03, "PBE0-D3(BJ)": 6.74}}, "products": {"distances_Å": {"M–X": 1.61, "M–Y": 1.96, "Y–H": 2.78, "X–H": 1.02}, "Bader_charges": {"M": 2.28, "X": -1.52, "Y": -0.54, "H": 0.68}, "Y's_neighbours_Å": "H 1.34, B 1.96", "gap_at_Γ_eV": {"r²SCAN+rVV10": 4.49, "PBE0-D3(BJ)": 6.22}}, "atoms_about_M_at_the_top_Å": "B(M) 0.00 0.00 0.00; O 1.28 0.07 -0.48; O -1.07 -0.39 -0.76; O(X) -0.05 -0.56 1.40; H(H) -0.22 0.60 1.69; S(Y) -0.34 2.07 0.84; Si 2.27 1.20 -1.05; H -1.68 2.06 0.81; Si -2.62 -0.10 -1.05; Si -0.89 -1.84 2.02; O -1.02 -2.97 0.88; O -2.34 -1.29 2.45; O 0.38 0.89 3.67; O -0.06 -2.41 3.27; O -1.86 1.69 3.41; B -0.55 1.88 3.80", "rates": {"25 °C": {"log10_prefactor_per_s": 14.1, "log10_rate_once_there_per_s": -15.9, "log10_rate_at_1_bar_per_s": -26.2, "its_range_over_the_methods": [-32.1, -26.2], "free_energy_of_reaction_eV": 1.54}, "400 °C": {"log10_prefactor_per_s": 13.2, "log10_rate_once_there_per_s": -0.1, "log10_rate_at_1_bar_per_s": -9.1, "its_range_over_the_methods": [-11.7, -9.1], "free_energy_of_reaction_eV": 2.21}, "900 °C": {"log10_prefactor_per_s": 13.0, "log10_rate_once_there_per_s": 5.3, "log10_rate_at_1_bar_per_s": -3.0, "its_range_over_the_methods": [-4.5, -3.0], "free_energy_of_reaction_eV": 3.05}}}}, {"cell": 2, "atoms_M_and_X": [34, 92], "chosen_for": "a low top", "outcome": "The path has one saddle. The barrier counts from another minimum of the molecule's, which lies 0.00 eV under the path's start. M and X stay bonded in the products.", "over_the_free_gas_and_the_bare_film_eV": {"before the top": {"r²SCAN+rVV10": -0.5, "r²SCAN": -0.19, "rev-vdW-DF2": -0.46, "PBE0-D3(BJ)": -0.5}, "top": {"r²SCAN+rVV10": 1.0, "r²SCAN": 1.32, "rev-vdW-DF2": 0.99, "PBE0-D3(BJ)": 1.0}, "products": {"r²SCAN+rVV10": 0.73, "r²SCAN": 1.06, "rev-vdW-DF2": 0.79, "PBE0-D3(BJ)": 0.69}}, "barrier_eV": {"r²SCAN+rVV10": 1.5, "r²SCAN": 1.5, "rev-vdW-DF2": 1.45, "PBE0-D3(BJ)": 1.51}, "r²SCAN+rVV10": {"zero-point_energies_to_add_eV": {"before the top": 0.06, "top": 0.01, "products": 0.14}, "top's_imaginary_wavenumber_with_the_rest_of_the_film_held_per_cm": 875, "bare_film": {"M's_neighbours_Å": "O 1.37, O 1.37, O 1.38", "X's_neighbours_Å": "B 1.37, Si 1.64", "angles_at_X_from_M_degrees": [118], "distances_Å": {"M–X": 1.37}, "Bader_charges": {"M": 2.41, "X": -1.61}, "gap_at_Γ_eV": {"r²SCAN+rVV10": 5.71, "PBE0-D3(BJ)": 7.73}}, "before the top": {"distances_Å": {"M–X": 1.38, "M–Y": 3.25, "Y–H": 1.34, "X–H": 2.95}, "Bader_charges": {"M": 2.41, "X": -1.62, "Y": 0.09, "H": -0.04}, "Y's_neighbours_Å": "H 1.34, H 1.34", "gap_at_Γ_eV": {"r²SCAN+rVV10": 4.75, "PBE0-D3(BJ)": 6.47}}, "top": {"distances_Å": {"M–X": 1.58, "M–Y": 2.1, "Y–H": 1.71, "X–H": 1.17}, "Bader_charges": {"M": 2.26, "X": -1.51, "Y": -0.42, "H": 0.51}, "gap_at_Γ_eV": {"r²SCAN+rVV10": 5.14, "PBE0-D3(BJ)": 6.85}}, "products": {"distances_Å": {"M–X": 1.66, "M–Y": 1.92, "Y–H": 2.79, "X–H": 0.98}, "Bader_charges": {"M": 2.24, "X": -1.5, "Y": -0.56, "H": 0.68}, "Y's_neighbours_Å": "H 1.34, B 1.92", "gap_at_Γ_eV": {"r²SCAN+rVV10": 4.21, "PBE0-D3(BJ)": 5.91}}, "atoms_about_M_at_the_top_Å": "B(M) 0.00 0.00 0.00; O 0.94 -0.67 -0.80; O 0.32 1.29 0.46; O(X) -1.44 0.03 -0.64; H(H) -1.65 -0.72 0.22; S(Y) -0.72 -1.18 1.58; H -0.37 -2.36 1.06; Si 2.48 -0.81 -0.25; Si 1.83 1.86 0.61; Si -2.34 1.42 -0.42; O 2.83 0.59 0.51; O -2.36 1.71 1.15; O -1.65 2.58 -1.28; O -1.74 -2.71 -1.46; O -3.84 1.10 -0.97; O -3.99 -1.33 -0.98", "rates": {"25 °C": {"log10_prefactor_per_s": 12.5, "log10_rate_once_there_per_s": -12.7, "log10_rate_at_1_bar_per_s": -12.9, "its_range_over_the_methods": [-17.8, -12.4], "free_energy_of_reaction_eV": 1.34}, "400 °C": {"log10_prefactor_per_s": 11.9, "log10_rate_once_there_per_s": 0.7, "log10_rate_at_1_bar_per_s": -2.9, "its_range_over_the_methods": [-5.3, -2.8], "free_energy_of_reaction_eV": 1.96}, "900 °C": {"log10_prefactor_per_s": 11.7, "log10_rate_once_there_per_s": 5.3, "log10_rate_at_1_bar_per_s": 0.5, "its_range_over_the_methods": [-0.8, 0.6], "free_energy_of_reaction_eV": 2.73}}}, "doubts": ["Some of these results are doubtful; see the notes after them."], "notes_on_the_results": {"doubts": ["The path's stretches weren't all joined by saddles' own descents, so it may have a further hump."]}}], "run_times": ["r²SCAN+rVV10 relaxation of the film alone, in VASP, 3 runs (113 atoms): 338 to 734 s each on 16 vCPUs (AMD EPYC, Intel Xeon).", "a search for the reaction's paths with the learned potential PET-MAD and D3(BJ), 3 runs (116 atoms): 1,890 to 2,082 s each on 8 vCPUs (Intel Xeon).", "r²SCAN+rVV10 search for the saddle and its two sides, in VASP, with the learned potential PET-MAD choosing the steps, 6 runs (116 atoms): 1,741 to 3,671 s each on 16 vCPUs (AMD EPYC).", "r²SCAN+rVV10 relaxation of the products, in VASP, with the learned potential PET-MAD choosing the steps, 6 runs (116 atoms): 199 to 280 s each on 16 vCPUs (AMD EPYC, Intel Xeon).", "single points in r²SCAN+rVV10, then rev-vdW-DF2, then r²SCAN, then PBE0-D3(BJ), in VASP, 21 runs (3 to 116 atoms): 213 to 1,925 s each on 16 vCPUs (AMD EPYC, Intel Xeon).", "r²SCAN+rVV10 vibrations of the reacting atoms, by finite differences, in VASP, 24 runs (113 to 116 atoms): 603 to 2,890 s each on 16 vCPUs (AMD EPYC, Intel Xeon).", "r²SCAN+rVV10 single points with no spin, opposed spins and as a triplet, in VASP, 12 runs (116 atoms): 428 to 3,742 s each on 16 vCPUs (AMD EPYC, Intel Xeon).", "r²SCAN+rVV10 relaxation of the film once the gas is taken out, in VASP, with the learned potential PET-MAD choosing the steps, 6 runs (113 atoms): 242 to 937 s each on 16 vCPUs (AMD EPYC, Intel Xeon).", "r²SCAN+rVV10 relaxation and vibrations of the free gas, in VASP (3 atoms): 383 s on 16 vCPUs (AMD EPYC)."]}